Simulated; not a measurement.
{"formula": "HfMo3Mn8", "space_group": "P3m1", "property": "plasma frequency and Fermi velocity", "method": {"name": "r²SCAN", "program": "The DFT code and BoltzTraP2 26.3.1", "known_error": "In our tests on 28 metals, its plasma frequencies missed the measured ones by 13% in the median and were mostly too high, most of all in the magnets Fe and FeSn, at 1.7 and 2.6 times the measured."}, "notes": ["BoltzTraP2 interpolated the bands from 1246 irreducible k-points. The sums over the Fermi surface are at 300 K, without spin–orbit coupling, averaged over magnetic domains. The plasma frequency is Drude's, unscreened. All electrons are taken to have one mean free path λ, which isn't calculated. Correlations that make electrons heavier are left out.", "These are the figures of the magnetic order that is given, and can change much with that order.", "The remaining notes are on the crystal's structure and ground state.", "r²SCAN can give a metal moments that are too large, or that the real one lacks, and can choose the wrong order.", "r²SCAN's large moments on Mn made several metals' volumes over 5% too large in our tests."], "caution": "The crystal's structure or ground state is in some doubt; see the notes after the results.", "structure": {"cell": {"a": 4.981, "c": 7.929}, "sites": [["Hf", "1a", 0, 0, 0], ["Mo", "1a", 0, 0, 0.3686], ["Mo", "1b", "1/3", "2/3", 0.5018], ["Mo", "1b", "1/3", "2/3", 0.8476], ["Mn", "1c", "2/3", "1/3", 0.4313], ["Mn", "1c", "2/3", "1/3", 0.9306], ["Mn", "3d", 0.4936, 0.5064, 0.1857], ["Mn", "3d", 0.839, 0.161, 0.6774]], "relaxed_in": "r²SCAN", "starting_structure": "a calculated one from the Alexandria database"}, "values": {"plasma_frequency_eV": 1.13, "rms_fermi_velocity_1e5_m_per_s": 1.02, "resistivity_times_mean_free_path_1e-16_ohm_m2": 43.4, "lowest_plasma_frequency_eV": 1.04, "highest_plasma_frequency_eV": 1.29, "resistivity_times_mean_free_path_along_best_axis_1e-16_ohm_m2": 34.4, "resistivity_times_mean_free_path_along_worst_axis_1e-16_ohm_m2": 50.0}, "ground_state": {"method": "r²SCAN", "program": "dft", "energy_above_hull_meV_per_atom": 73, "magnetic_order": "antiferromagnetic"}, "notes_on_the_results": {"notes": ["The plasma frequency is 1.04 eV in the ab plane and 1.29 along c, with a root mean square of 1.13. On their own k-mesh, these sums have 0.67 states per eV and atom at the Fermi level.", "The resistivity times λ is 50.0 × 10⁻¹⁶ Ω m² in the ab plane and 34.4 along c, with a harmonic mean of 43.4.", "The remaining notes are on the crystal's structure and ground state.", "A non-collinear magnetic order, of which none was calculated, is likely to be lower.", "In its magnetic order, a distortion strains the crystal by up to 0.9% and shifts atoms by up to 0.06 Å, which is averaged out in the structure that is given."]}, "run_times": {"this_property": ["r²SCAN single point with band energies, 15 runs (24 atoms, 280 k-points, spin-polarised): from 2.3 min (bands at 70 k-points) to 5.2 min (bands at 160 k-points) on 16 vCPUs (AMD EPYC), summing to 58 min.", "BoltzTraP2, band interpolation and Boltzmann transport, 4 runs (24 atoms, 28 bands): from 6 s (70 irreducible k-points) to 13 s (1,246 irreducible k-points) on 4 vCPUs (AMD EPYC), summing to 31 s.", "Together these used 16 vCPU-hours."]}}